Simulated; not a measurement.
{"formula": "TlAgF2", "space_group": "Amm2", "property": "band gap", "method": {"name": "HSE06, without phonons or spin–orbit coupling, but for the values that name the coupling", "program": "dft", "known_error": "In our tests on 80 compounds of Cu or Ag, HSE06 missed the measured gap by 0.35 eV on average, and was usually too narrow."}, "notes": ["HSE06's band edges were sought on its k-mesh, at points where the ground state's bands lie at or near their edges, and where its own levels pointed to a narrower gap. So a place that symmetry doesn't fix is usually taken from those bands, and is only rough.", "The change that spin–orbit coupling makes to the gap is from HSE06 made self-consistent with it.", "In our tests on five halides of Tl or Pb, HSE06's gap with the coupling was 0.4 to 1.0 eV narrower than the measured one.", "Coordinates of k are in the reciprocal axes of the conventional cell."], "values": {"band_gap_eV": 2.21, "gap_type": "indirect", "valence_top_at": "near k = (0.5, 0.13, 0)", "conduction_bottom_at": "zone-boundary point k = (0, 0, 1)", "least_direct_gap_eV": 2.4, "least_direct_gap_at": "zone-boundary point k = (0.5, 0, 1)", "band_gap_with_spin_orbit_eV": 2.13, "least_direct_gap_with_spin_orbit_eV": 2.29}, "structure": {"cell": {"a": 3.459, "b": 3.673, "c": 10.587}, "sites": [["Tl", "2a", 0, 0, 0], ["Ag", "2b", 0.5, 0, 0.2193], ["F", "2a", 0, 0, 0.7783], ["F", "2b", 0.5, 0, 0.4371]], "relaxed_in": "r²SCAN", "starting_structure": "a calculated one from the Open Quantum Materials Database"}, "ground_state": {"method": "r²SCAN", "program": "dft", "energy_above_hull_meV_per_atom": 52, "band_gap_eV": 1.51, "band_gap_with_spin_orbit_eV": 1.43, "magnetic_order": "none"}, "run_times": {"this_property": ["HSE06 single point with band energies, 2 runs (4 atoms): 11 s (75 k-points, bands at 4 k-points) and 18 s (189 k-points, bands at 5 k-points) on 16 vCPUs (Intel Xeon).", "HSE06+SOC single point with band energies (4 atoms, 75 k-points, bands at 4 k-points): 33 s on 16 vCPUs (Intel Xeon).", "Together these used 17 vCPU-minutes."]}}